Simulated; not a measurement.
{"formula": "Ba6PdAg", "space_group": "P-31c", "property": "surface energy and work function", "of": {"face": "(1 0 -1 0)", "termination": "Ba4Ag, with Ba4Pd2 at 2.26 Å beneath it as cut"}, "method": {"name": "r²SCAN on a slab", "program": "dft", "known_error": "In our r²SCAN tests on four faces of Fe and Ni, work functions were 0.25 to 1.0 eV too low, and Fe's mean surface energy matched measurement; other magnets' are untested."}, "notes": ["The slab was started in the crystal's magnetic order, and no other was tried at the face.", "The surface stress is rough: in our test on one face of a metal, it went from 0.8 to 1.9 N/m with the mesh and the thickness.", "The cut breaks 3.2 Ba–Ag (3.37 Å) bonds per nm², for the two new faces together.", "The slab is bare and stoichiometric. A learned potential (PET-OMat) chose its cut and starting positions, from which r²SCAN relaxed it. A reconstruction may have been missed, and no other thickness was tried.", "The remaining notes are on the crystal's structure and ground state.", "r²SCAN can give a metal moments that are too large, or that the real one lacks, and can choose the wrong order."], "caution": "Some of these results are doubtful; see the notes after them.", "values": {"surface_energy_J_per_m2": 0.35, "work_function_eV": 2.39, "tensile_surface_stress_averaged_over_directions_N_per_m": 0.2, "outer_atoms_move_out_from_slab_middle_A": {"Ba": -0.05, "Ag": 0.13}}, "structure": {"cell": {"a": 8.02, "c": 15.393}, "sites": [["Ba", "12i", 0.0002, 0.3228, 0.6209], ["Pd", "2b", 0, 0, 0], ["Ag", "2c", "1/3", "2/3", 0.25]], "relaxed_in": "r²SCAN", "starting_structure": "a calculated one from the Alexandria database", "slab": {"atoms": 32, "thickness_A": 13.9, "surface_cell": {"a": 8.02, "b": 15.39, "gamma": 90.0}}}, "ground_state": {"method": "r²SCAN", "program": "dft", "energy_above_hull_meV_per_atom": 14, "magnetic_order": "ferromagnetic", "kind_of_order_is_decided_in_this_method": false}, "notes_on_the_results": {"notes": ["The atoms of so soft a crystal can stay where the learned potential left them, with forces under the limit, so the outer atoms' moves are unsure.", "Another cut of this face gives 0.43 J/m².", "The remaining notes are on the crystal's structure and ground state.", "The magnetic order is undecided, since no order with opposed spins was tried."]}, "run_times": {"this_property": ["The learned potential PET-OMat, first guess at the structure, which DFT may not use (16 atoms): 8 s on 4 vCPUs (AMD EPYC).", "The learned potential PET-OMat, screening and relaxations of candidate slabs, 3 runs (at most 96 atoms): from 32 s (1 face) to 5.3 min (14 faces) on 16 vCPUs, summing to 7.3 min.", "r²SCAN relaxation in a fixed cell, 6 runs (spin-polarised, cell with vacuum): from 4.0 min (16 atoms, 25 k-points, 4 steps) to 40 min (32 atoms, 15 k-points, 5 steps) on 16 vCPUs, summing to 1.9 h.", "r²SCAN relaxation in a fixed cell (64 atoms, 9 k-points, spin-polarised, cell with vacuum, 29 steps): 1.8 h on 32 vCPUs (Intel Xeon).", "r²SCAN single point, 12 runs (spin-polarised): from 76 s (16 atoms, 245 k-points) to 35 min (32 atoms, 28 k-points, cell with vacuum) on 16 vCPUs, summing to 3.2 h.", "Together these used 141 vCPU-hours.", "These runs were for 7 cuts of its faces together."]}}